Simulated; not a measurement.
{"formula": "Ba5Nd8Mn4O21", "space_group": "I4/m", "property": "refractive index and optical absorption", "method": {"name": "r²SCAN+U by independent particles, moved to HSE06's gap, without excitons, local fields, phonons or spin–orbit coupling", "program": "our DFT code", "known_error": "We have no test on magnets or with 4f electrons held in the core, and in our tests on 54 other crystals with direct gaps over 1.2 eV, it missed the refractive index measured below the gap by 3% on average."}, "notes": ["In a magnet one shift for all transitions is crude, and those within an ion's own shell, which colour many such crystals, are missing. The 4f electrons of Nd are held in the core, so every transition from or to them is missing, and the real crystal can absorb light below these onsets.", "The onsets share the error of HSE06's gap. In our tests on eight chalcogenides of divalent manganese, HSE06 missed the measured gap by 0.3 eV on average, and was about 1 eV too narrow in the one oxide.", "The remaining notes are on the crystal's structure and ground state.", "Nd is calculated as trivalent, with its 4f electrons held in the core, so their moment and levels are left out. Its PAW file is pslibrary's, regenerated with an added f projector that was set by agreement with VASP.", "In our tests on oxides of divalent Mn or Ni, the gap in r²SCAN with a U was mostly too narrow, by up to 1.8 eV.", "r²SCAN+U can choose the wrong magnetic order, or give one to a crystal that really has none."], "caution": "Some of these results are doubtful; see the notes after them.", "structure": {"cell": {"a": 14.272, "c": 5.908}, "sites": [["Ba", "2a", 0, 0, 0], ["Ba", "8h", 0.1357, 0.469, 0], ["Nd", "8h", 0.1681, 0.7531, 0], ["Nd", "8h", 0.3562, 0.5887, 0], ["Mn", "8h", 0.0405, 0.253, 0], ["O", "2b", 0, 0, 0.5], ["O", "8h", 0.0316, 0.6229, 0], ["O", "16i", 0.0458, 0.8207, 0.2469], ["O", "16i", 0.1469, 0.2608, 0.2448]], "relaxed_in": "r²SCAN+U (U = 1.7 eV on Mn)", "starting_structure": "a measured one from the Crystallography Open Database"}, "values": {"refractive_index_at_long_wavelengths": 2.02, "electronic_permittivity": 4.08, "refractive_index_at_589_nm": 2.07, "refractive_index_at_589_nm_by_polarisation": {"across c": 2.08, "along c": 2.04}, "birefringence_at_long_wavelengths": 0.03, "birefringence_at_589_nm": 0.033, "abbe_number": 31, "onset_of_direct_absorption_at_1_per_μm_eV": 3.91, "onset_above_band_gap_eV": 0.83, "onset_of_direct_absorption_at_10_per_μm_eV": 5.25, "direct_absorption_at_589_nm_per_μm": 0, "efficiency_of_an_ideal_solar_cell_0.5_μm_thick_by_direct_absorption_percent": 0.7}, "ground_state": {"method": "r²SCAN+U", "program": "our DFT code", "energy_above_hull_meV_per_atom": 0, "magnetic_order_without_4f_moments": "antiferromagnetic"}, "notes_on_the_results": {"notes": ["Every transition is moved up by 0.91 eV, which makes the least direct gap 3.09 eV, as in HSE06. That is also its band gap, to within 0.02 eV.", "The transition across r²SCAN+U's least direct gap is forbidden or nearly so: its Kane energy 2|p|²/m is under 0.01 eV. The first transition at that point whose mean Kane energy is 1 eV or more lies 2.98 eV higher.", "Direct absorption that is under 1 per μm, but can still matter in a thick piece, begins at the least direct gap of 3.09 eV.", "Some polarisation reaches 1 per μm at 3.87 eV, and at 4.11 eV all of them do, a spread of 0.23 eV. By axis, it is first reached at 3.89 eV across c and 4.11 eV along c.", "Sunlight (AM1.5G) offers 1.4 mA/cm² above the band gap of 3.08 eV, of which a film 500 nm thick on a mirror, with no reflection at its front, absorbs 0.3. With only the radiative loss of a perfect absorber with that gap, a film's efficiency would be 0.7%.", "The order of its spins splits polarisations that the given structure makes alike, so the spread of the onsets is unsure, and the birefringence may owe something to that order.", "The remaining notes are on the crystal's structure and ground state.", "The lowest calculated mixture of competing phases rests on the fitted energy of Mn, with which that metal's compounds are usually off by 0.1 eV for each of its atoms, and seldom by over 0.3. Alloys and other metal-rich compounds of Mn are left out in r²SCAN+U, and one of them might lower the mixture."]}, "run_times": {"this_property": ["Our DFT code, HSE06 single point with band energies (76 atoms, 6 k-points, bands at 3 k-points, spin-polarised): 2.1 h on 32 vCPUs (AMD EPYC).", "Our DFT code, r²SCAN+U single point with independent-particle optics (76 atoms, 48 k-points, 24-point k-mesh for the optics, 740 bands, k·p interpolation between the k-points, spin-polarised): 12 min on 16 vCPUs (AMD EPYC).", "Our DFT code, r²SCAN+U single point with independent-particle optics (76 atoms, 48 k-points, 1 k-point for the optics, 281 empty bands, spin-polarised): 4.9 min on 32 vCPUs (AMD EPYC).", "Together these used 74 vCPU-hours."]}}